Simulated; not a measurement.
{"formula": "Hg2OCl", "space_group": "C2/c", "property": "orbital make-up of the electronic states", "method": {"name": "r²SCAN, with Löwdin's projections of the states", "program": "our DFT code", "known_error": "In our tests on 61 crystals, our DFT code and VASP agreed within 0.05 eV on a centre and 1 point on a share nine times in ten, but another choice of orbitals often changes a share by 10 to 60% of itself, and typically moves a centre by 0.1 eV, or by 0.3 for an early metal's d and 0.7 for a metal's p."}, "notes": ["Our DFT code projects the states on free atoms' orbitals, made orthogonal by Löwdin's method, and our own script averages over energy, so counts and shares are approximate.", "A shell's centre is the mean energy of the middle 80% of its filled states, over all its element's atoms, and its marks are the means around their 10% and 90% points. Its count includes its share of the bonds, so a formally empty shell has one too.", "What a shell has below the lowest energy that is counted, as in the 2s bands of N, O and F, is left out, so its count can be short.", "Energies are from the valence-band top, and states are counted down to −12 eV, or −17 for Hg 5d. A shell may have gaps between its marks, so its centre is a mean and needn't be a level. Weight in a distant band can pull a mark far out, and the centre too.", "The shares of the highest filled and the lowest empty state are means over any states that are degenerate with them. Those within 0.3 eV can differ, since a flatter band nearby can outweigh that state.", "These states are calculated without spin–orbit coupling, which would split Hg 5d.", "The remaining notes are on the crystal's structure and ground state.", "The gap in r²SCAN is typically 20 to 30% too narrow, by our tests."], "caution": "Some of these results are doubtful; see the notes after them.", "values": {"filled_shells": {"Hg 5d": {"electrons_per_atom": 9.9, "centre_eV": -5.58, "lower_mark_eV": -6.8, "upper_mark_eV": -4.0}, "O 2p": {"electrons_per_atom": 5.2, "centre_eV": -2.46, "lower_mark_eV": -6.5, "upper_mark_eV": -0.6}, "Cl 3p": {"electrons_per_atom": 5.7, "centre_eV": -1.84, "lower_mark_eV": -4.4, "upper_mark_eV": -0.7}}, "shares_within_0.3_eV_of_the_valence_band_top_percent": {"O 2p": 41, "Cl 3p": 27, "Hg 5d": 9, "the rest": 24}, "shares_within_0.3_eV_of_the_conduction_band_bottom_percent": {"Cl 3p": 13, "O 2p": 10, "Hg 5d": 5, "the rest": 72}, "shares_of_the_highest_filled_state_percent": {"O 2p": 35, "Cl 3p": 33, "Hg 5d": 7, "the rest": 25}, "shares_of_the_lowest_empty_state_percent": {"Cl 3p": 11, "O 2p": 10, "Hg 5d": 5, "the rest": 75}}, "structure": {"cell": {"a": 12.034, "b": 5.957, "c": 9.612, "beta": 105.44}, "sites": [["Hg", "4c", 0.25, 0.25, 0], ["Hg", "4e", 0, 0.5907, 0.25], ["Hg", "8f", 0.0493, 0.1928, 0.3956], ["O", "8f", 0.0792, 0.1769, 0.9385], ["Cl", "8f", 0.1924, 0.2882, 0.6435]], "relaxed_in": "r²SCAN", "starting_structure": "a measured one from the Crystallography Open Database"}, "ground_state": {"method": "r²SCAN", "program": "our DFT code", "energy_above_hull_meV_per_atom": 4, "magnetic_order": "none"}, "notes_on_the_results": {"notes": ["The rest of the states lies in shells that aren't named, such as most elements' outer s, or in no orbital, as between the atoms. At the conduction-band bottom it is so large that the named shells are a poor description. Most metals' empty p shells aren't projected on, so their neighbours' counts and shares take in part of that weight.", "The remaining notes are on the crystal's structure and ground state.", "Only estimates put some other structures of this formula higher, so one may still be lower. They rest partly on a stored DFT result in our DFT code's r²SCAN+rVV10, shifted by a fit to the scale of our DFT code's r²SCAN, and partly on a structure that a learned potential relaxed, and DFT didn't."]}, "run_times": {"this_property": ["Our DFT code, r²SCAN single point with density of states (16 atoms, 75 k-points, 726-point k-mesh for the density of states): 37 s on 16 vCPUs (AMD EPYC)."]}}